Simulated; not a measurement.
{"material": "AgMg(110) on Al-ended Ta₂AlC(0001) (211 MAX structure)", "family": "metal films on conducting carbides and nitrides", "design": {"metal": "AgMg(110)", "substrate": "Ta2AlC(0001):Al"}, "interface": "AgMg(110) on Al-ended Ta₂AlC(0001) (211 MAX structure)", "metal_structure": "caesium chloride", "model": "A clean film on a clean face, at 0 K. It is strained to a common cell with at least six of its atoms to a layer, and never to a smaller one or a multiple of that, even where the two lattices match, so it usually meets the face at many different sites. The work of adhesion is the work to part them, or twice the metal's surface energy if that is less. The contact angle follows from it by the Young–Dupré equation.", "method": "r²SCAN+rVV10 with PAW at 450 eV, in the DFT code. The learned potential PET-MAD searched for the face's reconstruction and the film's placing, and DFT relaxed the lowest that it found, with the ceramic's lower half held and the film's outer layers rigid. There is no dipole correction. Each material's crystal and surface energy, and an insulator's band edges, were calculated once beforehand, and aren't among this design's timed runs.", "check_against_measurements": {"summary": "The work of adhesion was compared with published wetting, mostly read at second hand (Samsonov 1980, Xiao 1996, Nicholas 1998, Frage 2002, and others). Nearly all is of liquid drops, whose works were divided by 0.78, the median ratio of the liquids' measured tensions to the calculated surface energies. Only six pairs on these crystals were scored, too few for a verdict. Changes between Ag, Cu, Co and Ni on TiN were 0.89 J/m² off, against 1.68 for predicting none. The one change of substrate was 2.7 J/m² off, against a single doubtful angle for Co on ZrN, so the least change is supported only for a change of metal. On TiN and TiC, Ag, Cu, Co and Sn came out 0.5 to 1.2 J/m² too high. Pairs that reacted in the laboratory or were disputed were left out, though some are allowed here, such as Co on TiC. The angle was not scored, and the height is unchecked. Those six are all on the rock salt structure. Two that were found later, Cu on Mo₂C and Ag on Ti₂SnC, were missed by 0.1 and 0.2 J/m². The second was calculated to wet fully, so its value is just twice silver's surface energy. The other structures are unchecked, as are films of Sb, Bi and compounds.", "properties": {"work of adhesion": {"bar": "missed, with an error in a change of 1.30 J/m² where at most 0.45 was allowed, on 4 independent changes where 8 were needed", "least_change_taken_as_resolved": "1.5 J/m²"}}}, "warnings": ["This face's ending names its highest atoms, or an ionic crystal's highest cation, which needn't make up its whole outer plane.", "The film is perfectly ordered, and none of its elements is let gather at a face. Its contact angle is only formal."], "work_of_adhesion_J_per_m2": 2.18, "work_to_part_J_per_m2": 2.53, "work_to_part_before_sides_relax_J_per_m2": 2.69, "work_to_part_by_PET_MAD_J_per_m2": 2.02, "given_back_as_sides_relax_J_per_m2": {"film": 0.15, "ceramic": 0.01}, "contact_angle_degrees": 0, "metal_surface_energy_J_per_m2": 1.09, "ceramic_surface_energy_mean_of_both_faces_J_per_m2": 2.78, "first_layer_above_highest_ceramic_atom_angstrom": 2.27, "first_layer_to_nearest_ceramic_atom": {"Ag–Al": {"least_angstrom": 2.64, "mean_angstrom": 2.67, "film_atoms": 6, "film_atoms_near_the_least": 6, "near_means_within_angstrom": 0.35}, "Ag–Ta": {"least_angstrom": 4.33, "mean_angstrom": 4.52, "film_atoms": 6, "film_atoms_near_the_least": 4, "near_means_within_angstrom": 0.35}, "Ag–C": {"least_angstrom": 5.78, "mean_angstrom": 5.82, "film_atoms": 6, "film_atoms_near_the_least": 6, "near_means_within_angstrom": 0.35}, "Mg–Al": {"least_angstrom": 2.82, "mean_angstrom": 2.89, "film_atoms": 6, "film_atoms_near_the_least": 6, "near_means_within_angstrom": 0.35}, "Mg–Ta": {"least_angstrom": 4.64, "mean_angstrom": 4.74, "film_atoms": 6, "film_atoms_near_the_least": 6, "near_means_within_angstrom": 0.35}, "Mg–C": {"least_angstrom": 5.98, "mean_angstrom": 6.04, "film_atoms": 6, "film_atoms_near_the_least": 6, "near_means_within_angstrom": 0.35}}, "in_the_top_angstrom_of_a_cell_of_the_bare_face": "1 Al", "area_angstrom2": 89.7, "film_principal_strains": [0.0213, -0.0422], "angle_as_laid_between_film_shortest_in_plane_bond_and_face_shortest_repeat_degrees": 0.0, "k_mesh": [3, 3, 1], "crystals": ["Ta₂AlC is indexed in P63/mmc, with a = 3.069 Å, c = 13.909 Å, as DFT relaxed it. It started from the Materials Project's entry mp-1025441, which PET-MAD relaxed first.", "AgMg is indexed in Pm-3m, with a = 3.288 Å, as DFT relaxed it. It started from the Crystallography Open Database's entry 1509456, which PET-MAD relaxed first."], "structure_relaxed_by_PET_MAD": {"cell_angstrom": [[6.137, 5.315, 0.0], [-7.672, 7.973, 0.0], [0.0, 0.0, 32.046]], "elements": ["Al", "Al", "Al", "Al", "Al", "Al", "Al", "Al", "Al", "Al", "Al", "Ta", "Ta", "Ta", "Ta", "Ta", "Ta", "Ta", "Ta", "Ta", "Ta", "Ta", "C", "C", "C", "C", "C", "C", "C", "C", "C", "C", "C", "Ta", "Ta", "Ta", "Ta", "Ta", "Ta", "Ta", "Ta", "Ta", "Ta", "Ta", "Al", "Al", "Al", "Al", "Al", "Al", "Al", "Al", "Al", "Al", "Al", "Ta", "Ta", "Ta", "Ta", "Ta", "Ta", "Ta", "Ta", "Ta", "Ta", "Ta", "C", "C", "C", "C", "C", "C", "C", "C", "C", "C", "C", "Ta", "Ta", "Ta", "Ta", "Ta", "Ta", "Ta", "Ta", "Ta", "Ta", "Ta", "Mg", "Mg", "Mg", "Mg", "Mg", "Mg", "Ag", "Ag", "Ag", "Ag", "Ag", "Ag", "Mg", "Mg", "Mg", "Mg", "Mg", "Mg", "Ag", "Ag", "Ag", "Ag", "Ag", "Ag", "Mg", "Mg", "Mg", "Mg", "Mg", "Mg", "Ag", "Ag", "Ag", "Ag", "Ag", "Ag", "Mg", "Mg", "Mg", "Mg", "Mg", "Mg", "Ag", "Ag", "Ag", "Ag", "Ag", "Ag"], "positions_angstrom": [[-4.505, 6.21, 17.172], [-3.008, 8.867, 17.194], [-3.164, 3.594, 17.149], [-1.475, 6.217, 17.166], [0.012, 8.92, 17.138], [4.539, 6.149, 17.293], [-0.143, 3.57, 17.214], [1.501, 6.132, 17.235], [-1.476, 11.489, 17.189], [-6.138, 8.836, 17.263], [3.05, 3.517, 17.217], [-3.041, 7.095, 14.978], [-1.524, 9.751, 14.953], [-1.545, 4.432, 14.971], [0.023, 7.09, 14.977], [1.54, 9.76, 14.946], [-0.01, 1.762, 15.01], [1.521, 4.414, 15.009], [3.066, 7.075, 14.997], [-6.119, 7.09, 15.001], [-4.6, 9.738, 14.987], [4.603, 4.422, 15.018], [-4.593, 7.974, 13.727], [-3.07, 10.633, 13.73], [-3.06, 5.324, 13.708], [-1.518, 7.975, 13.713], [0.005, 10.642, 13.71], [-1.535, 2.65, 13.737], [0.004, 5.312, 13.73], [1.546, 7.972, 13.717], [6.139, 5.311, 13.748], [1.53, 2.649, 13.745], [3.067, 5.305, 13.748], [-4.6, 6.213, 12.451], [-3.068, 8.864, 12.457], [-3.06, 3.537, 12.455], [-1.524, 6.202, 12.452], [0.007, 8.861, 12.449], [4.602, 6.194, 12.476], [0.001, 3.536, 12.469], [1.541, 6.191, 12.465], [-1.538, 11.528, 12.463], [-6.143, 8.86, 12.472], [3.064, 3.544, 12.474], [-3.069, 7.087, 10.207], [-1.534, 9.744, 10.207], [-1.534, 4.429, 10.207], [-0.0, 7.087, 10.207], [1.534, 9.744, 10.207], [-0.0, 1.772, 10.207], [1.534, 4.429, 10.207], [3.069, 7.087, 10.207], [-6.137, 7.087, 10.207], [-4.603, 9.744, 10.207], [4.603, 4.429, 10.207], [-4.601, 6.201, 7.965], [-3.067, 8.859, 7.965], [-3.067, 3.544, 7.965], [-1.532, 6.201, 7.965], [0.002, 8.859, 7.965], [4.605, 6.201, 7.965], [0.002, 3.544, 7.965], [1.536, 6.201, 7.965], [-1.532, 11.516, 7.965], [-6.136, 8.859, 7.965], [3.07, 3.544, 7.965], [-4.601, 7.973, 6.7], [-3.067, 10.631, 6.7], [-3.067, 5.316, 6.7], [-1.532, 7.973, 6.7], [0.002, 10.631, 6.7], [-1.532, 2.658, 6.7], [0.002, 5.316, 6.7], [1.536, 7.973, 6.7], [-7.67, 7.973, 6.7], [1.536, 2.658, 6.7], [3.071, 5.316, 6.7], [-3.066, 7.088, 5.5], [-1.532, 9.745, 5.5], [-1.532, 4.43, 5.5], [0.003, 7.088, 5.5], [1.537, 9.745, 5.5], [0.003, 1.773, 5.5], [1.537, 4.43, 5.5], [3.071, 7.088, 5.5], [-6.135, 7.088, 5.5], [-4.6, 9.745, 5.5], [4.606, 4.43, 5.5], [0.216, 12.218, 19.621], [-3.546, 16.222, 19.646], [-3.006, 11.88, 19.65], [-4.203, 20.541, 19.614], [-6.985, 15.687, 19.619], [-0.158, 16.747, 19.658], [-1.574, 14.329, 19.532], [-5.617, 18.096, 19.444], [-4.913, 13.835, 19.589], [1.678, 14.751, 19.393], [-8.952, 17.716, 19.354], [-2.166, 18.591, 19.524], [0.043, 14.466, 21.893], [-3.862, 18.404, 21.889], [-3.289, 14.047, 21.929], [-2.828, 9.56, 21.861], [-7.221, 17.955, 21.859], [-6.64, 13.575, 21.924], [-1.396, 12.024, 21.938], [-5.274, 16.006, 21.856], [-4.685, 11.604, 21.916], [-5.783, 20.38, 21.915], [-8.621, 15.518, 21.88], [-1.882, 16.47, 21.882], [0.254, 12.234, 24.222], [-3.582, 16.22, 24.222], [-3.07, 11.791, 24.222], [-4.093, 20.649, 24.222], [-6.906, 15.777, 24.222], [-0.257, 16.663, 24.222], [-1.664, 14.227, 24.222], [-5.5, 18.213, 24.222], [-4.988, 13.784, 24.222], [1.661, 14.67, 24.222], [-8.824, 17.77, 24.222], [-2.175, 18.656, 24.222], [-0.002, 14.448, 26.546], [-3.837, 18.435, 26.546], [-3.326, 14.006, 26.546], [-2.814, 9.576, 26.546], [-7.162, 17.992, 26.546], [-6.65, 13.563, 26.546], [-1.408, 12.012, 26.546], [-5.244, 15.999, 26.546], [-4.732, 11.569, 26.546], [-5.755, 20.428, 26.546], [-8.568, 15.556, 26.546], [-1.919, 16.442, 26.546]]}, "structure_relaxed_by_DFT": {"cell_angstrom": [[6.137, 5.315, 0.0], [-7.672, 7.973, 0.0], [0.0, 0.0, 32.046]], "elements": ["Al", "Al", "Al", "Al", "Al", "Al", "Al", "Al", "Al", "Al", "Al", "Ta", "Ta", "Ta", "Ta", "Ta", "Ta", "Ta", "Ta", "Ta", "Ta", "Ta", "C", "C", "C", "C", "C", "C", "C", "C", "C", "C", "C", "Ta", "Ta", "Ta", "Ta", "Ta", "Ta", "Ta", "Ta", "Ta", "Ta", "Ta", "Al", "Al", "Al", "Al", "Al", "Al", "Al", "Al", "Al", "Al", "Al", "Ta", "Ta", "Ta", "Ta", "Ta", "Ta", "Ta", "Ta", "Ta", "Ta", "Ta", "C", "C", "C", "C", "C", "C", "C", "C", "C", "C", "C", "Ta", "Ta", "Ta", "Ta", "Ta", "Ta", "Ta", "Ta", "Ta", "Ta", "Ta", "Mg", "Mg", "Mg", "Mg", "Mg", "Mg", "Ag", "Ag", "Ag", "Ag", "Ag", "Ag", "Mg", "Mg", "Mg", "Mg", "Mg", "Mg", "Ag", "Ag", "Ag", "Ag", "Ag", "Ag", "Mg", "Mg", "Mg", "Mg", "Mg", "Mg", "Ag", "Ag", "Ag", "Ag", "Ag", "Ag", "Mg", "Mg", "Mg", "Mg", "Mg", "Mg", "Ag", "Ag", "Ag", "Ag", "Ag", "Ag"], "positions_angstrom": [[-4.5, 6.221, 17.137], [-2.981, 8.861, 17.148], [-3.158, 3.57, 17.114], [-1.458, 6.203, 17.137], [0.044, 8.909, 17.108], [4.506, 6.168, 17.231], [-0.156, 3.553, 17.194], [1.497, 6.139, 17.191], [-1.476, 11.515, 17.158], [-6.134, 8.836, 17.194], [3.044, 3.526, 17.188], [-3.038, 7.087, 14.934], [-1.516, 9.746, 14.922], [-1.537, 4.427, 14.929], [0.022, 7.087, 14.932], [1.545, 9.753, 14.905], [-0.004, 1.758, 14.965], [1.522, 4.411, 14.968], [3.068, 7.075, 14.944], [-6.118, 7.082, 14.955], [-4.591, 9.734, 14.953], [4.604, 4.418, 14.975], [-4.59, 7.97, 13.69], [-3.067, 10.63, 13.695], [-3.057, 5.32, 13.666], [-1.517, 7.972, 13.673], [0.007, 10.639, 13.67], [-1.532, 2.645, 13.695], [0.007, 5.309, 13.688], [1.547, 7.969, 13.673], [6.14, 5.307, 13.709], [1.533, 2.644, 13.708], [3.067, 5.3, 13.708], [-4.597, 6.209, 12.42], [-3.065, 8.862, 12.427], [-3.057, 3.537, 12.42], [-1.522, 6.2, 12.418], [0.009, 8.86, 12.416], [4.605, 6.189, 12.441], [0.006, 3.531, 12.435], [1.543, 6.189, 12.429], [-1.537, 11.521, 12.432], [-6.138, 8.855, 12.44], [3.067, 3.537, 12.442], [-3.069, 7.087, 10.207], [-1.534, 9.744, 10.207], [-1.534, 4.429, 10.207], [0.0, 7.087, 10.207], [1.534, 9.744, 10.207], [0.0, 1.772, 10.207], [1.534, 4.429, 10.207], [3.069, 7.087, 10.207], [-6.137, 7.087, 10.207], [-4.603, 9.744, 10.207], [4.603, 4.429, 10.207], [-4.601, 6.201, 7.965], [-3.067, 8.859, 7.965], [-3.067, 3.544, 7.965], [-1.532, 6.201, 7.965], [0.002, 8.859, 7.965], [4.605, 6.201, 7.965], [0.002, 3.544, 7.965], [1.536, 6.201, 7.965], [-1.532, 11.516, 7.965], [-6.136, 8.859, 7.965], [3.07, 3.544, 7.965], [-4.601, 7.973, 6.7], [-3.067, 10.631, 6.7], [-3.067, 5.316, 6.7], [-1.532, 7.973, 6.7], [0.002, 10.631, 6.7], [-1.532, 2.658, 6.7], [0.002, 5.316, 6.7], [1.536, 7.973, 6.7], [-7.67, 7.973, 6.7], [1.536, 2.658, 6.7], [3.071, 5.316, 6.7], [-3.066, 7.088, 5.5], [-1.532, 9.745, 5.5], [-1.532, 4.43, 5.5], [0.003, 7.088, 5.5], [1.537, 9.745, 5.5], [0.003, 1.773, 5.5], [1.537, 4.43, 5.5], [3.071, 7.088, 5.5], [-6.135, 7.088, 5.5], [-4.6, 9.745, 5.5], [4.606, 4.43, 5.5], [0.193, 12.246, 19.59], [-3.578, 16.269, 19.64], [-2.996, 11.914, 19.619], [-4.244, 20.523, 19.58], [-7.027, 15.678, 19.614], [-0.138, 16.793, 19.643], [-1.576, 14.406, 19.403], [-5.695, 18.072, 19.345], [-4.908, 13.87, 19.524], [1.67, 14.786, 19.275], [-8.967, 17.724, 19.263], [-2.166, 18.598, 19.479], [0.027, 14.479, 21.829], [-3.887, 18.412, 21.85], [-3.281, 14.064, 21.875], [-2.845, 9.561, 21.798], [-7.238, 17.955, 21.815], [-6.642, 13.589, 21.889], [-1.407, 12.018, 21.94], [-5.282, 16.013, 21.851], [-4.68, 11.617, 21.906], [-5.806, 20.389, 21.923], [-8.649, 15.519, 21.889], [-1.884, 16.491, 21.852], [0.246, 12.232, 24.193], [-3.589, 16.219, 24.193], [-3.078, 11.79, 24.193], [-4.101, 20.648, 24.193], [-6.914, 15.776, 24.193], [-0.265, 16.662, 24.193], [-1.672, 14.226, 24.193], [-5.507, 18.212, 24.193], [-4.996, 13.783, 24.193], [1.653, 14.669, 24.193], [-8.832, 17.769, 24.193], [-2.183, 18.655, 24.193], [-0.009, 14.447, 26.518], [-3.845, 18.433, 26.518], [-3.334, 14.004, 26.518], [-2.822, 9.575, 26.518], [-7.17, 17.99, 26.518], [-6.658, 13.561, 26.518], [-1.416, 12.011, 26.518], [-5.252, 15.997, 26.518], [-4.74, 11.568, 26.518], [-5.763, 20.427, 26.518], [-8.576, 15.554, 26.518], [-1.927, 16.44, 26.518]]}, "work_of_adhesion_is_capped": "The calculated work to part is larger than the metal's own work of cohesion, so the work of adhesion is the latter. The work to part is the interface's, and a margin of under about 0.1 J/m² doesn't settle which would break first.", "run_times": ["search of a film's placings with PET-MAD (136 atoms): 50 s on 16 vCPUs (AMD EPYC).", "r²SCAN+rVV10 relaxation of a slab, 5 runs (48 to 136 atoms): 63 to 390 s each on 16 vCPUs (AMD EPYC, Intel Xeon)."]}